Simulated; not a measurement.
{"formula": "Ta4Ni2C", "space_group": "Fd-3m", "property": "orbital make-up of the electronic states", "method": {"name": "r²SCAN, with Löwdin's projections of the states", "program": "our DFT code", "known_error": "In our tests on 61 crystals, our DFT code and VASP agreed within 0.05 eV on a centre and 1 point on a share nine times in ten, but another choice of orbitals often changes a share by 10 to 60% of itself, and typically moves a centre by 0.1 eV, or by 0.3 for an early metal's d and 0.7 for a metal's p."}, "notes": ["Our DFT code projects the states on free atoms' orbitals, made orthogonal by Löwdin's method, and our own script averages over energy, so counts and shares are approximate.", "A shell's centre is the mean energy of the middle 80% of its filled states, over all its element's atoms, and its marks are the means around their 10% and 90% points. Its count includes its share of the bonds, so a formally empty shell has one too.", "Energies are from the Fermi level, and states are counted down to −12 eV, or −17 for Ta 5d and C 2p. A shell may have gaps between its marks, so its centre is a mean and needn't be a level. Weight in a distant band can pull a mark far out, and the centre too.", "Densities of states are of both spins, and are converged to about 5%, except beside narrow peaks and in dips. Those at the Fermi level are averaged over about 0.1 eV, so beside a steep edge they take in its tail.", "The rest of the states lies in shells that aren't named, such as most elements' outer s, or in no orbital, as between the atoms. Most metals' empty p shells aren't projected on, so their neighbours' counts and shares take in part of that weight.", "These states are calculated without spin–orbit coupling, which would split Ta 5d."], "values": {"filled_shells": {"Ta 5d": {"electrons_per_atom": 4.0, "centre_eV": -2.62, "lower_mark_eV": -5.8, "upper_mark_eV": -0.4}, "Ni 3d": {"electrons_per_atom": 8.7, "centre_eV": -2.34, "lower_mark_eV": -3.7, "upper_mark_eV": -0.8}, "C 2p": {"electrons_per_atom": 3.3, "centre_eV": -4.58, "lower_mark_eV": -6.5, "upper_mark_eV": -2.5}}, "states_at_the_fermi_level_per_eV_per_atom": 0.88, "mean_states_per_eV_per_atom_in_ranges_from_the_fermi_level": {"−1.5 to 0 eV": 0.86, "−0.3 to 0 eV": 0.93, "0 to 0.3 eV": 0.69, "0 to 1.5 eV": 0.43}, "shares_at_the_fermi_level_percent": {"Ta 5d": 66, "Ni 3d": 26, "C 2p": 2, "the rest": 6}, "states_at_the_fermi_level_per_eV_per_atom_of_its_element": {"Ta 5d": 1.01, "Ni 3d": 0.81, "C 2p": 0.11}}, "structure": {"origin_choice": 2, "cell": {"a": 11.615}, "sites": [["Ta", "16c", 0, 0, 0], ["Ta", "48f", 0.4418, 0.125, 0.125], ["Ni", "32e", 0.2051, 0.2051, 0.2051], ["C", "16d", 0.5, 0.5, 0.5]], "relaxed_in": "r²SCAN", "starting_structure": "a calculated one from the Materials Project"}, "ground_state": {"method": "r²SCAN", "program": "our DFT code", "energy_above_hull_meV_per_atom": 0, "magnetic_order": "none"}, "notes_on_the_results": {"notes": ["Within 1.5 eV of the Fermi level the density of states, per eV and atom and averaged over about 0.1 eV, is highest (1.34) at −0.40 eV. It stays above half of that from −0.88 to +0.18 eV. Within 1.5 eV of the Fermi level it is lowest (0.22) at +0.60 eV."]}, "run_times": {"this_property": ["Our DFT code, r²SCAN single point with density of states (28 atoms, 6×6×6 k-mesh, 10×10×10 k-mesh for the density of states): 41 s on 16 vCPUs (AMD EPYC)."]}}